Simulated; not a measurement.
{"formula": "LaAg2In3", "space_group": "Immm", "property": "electric field gradients and quadrupole couplings", "method": {"name": "r²SCAN", "program": "dft", "known_error": "In our tests on 74 crystals, 83 quadrupole couplings of various elements lay typically 10% from the measured ones, and within 25% four times in five, though small ones can be far off."}, "notes": ["The gradients are for atoms at rest. Vzz is the tensor's principal value of largest size. A coupling is the size of eQVzz/h, for the isotope's tabulated quadrupole moment Q (Stone, IAEA, INDC(NDS)-0833, 2021). A site's number counts its element's sites in the structure's order.", "Spin–orbit coupling is left out, which can move the gradients at and beside In. In our tests it moved some heavy elements' by next to nothing, and Bi's in Bi₂Se₃ by over half."], "caution": "Some of these results are doubtful; see the notes after them.", "structure": {"cell": {"a": 4.723, "b": 8.355, "c": 14.851}, "sites": [["La", "4i", 0, 0, 0.3685], ["Ag", "4g", 0, 0.3374, 0], ["Ag", "4j", 0.5, 0, 0.1933], ["In", "4h", 0, 0.3361, 0.5], ["In", "8l", 0, 0.2001, 0.171]], "relaxed_in": "r²SCAN", "starting_structure": "a calculated one from the Alexandria database"}, "values": {"sites": {"La": {"Vzz_1e21_V_per_m2": 6.32, "asymmetry": 0.33, "isotope": "139La", "quadrupole_coupling_size_MHz": 31.5, "highest_NQR_line_MHz": 6.67}, "Ag1": {"Vzz_1e21_V_per_m2": null}, "Ag2": {"Vzz_1e21_V_per_m2": -4.45, "asymmetry": 0.38}, "In1": {"Vzz_1e21_V_per_m2": -19.8, "asymmetry": 0.41, "Vzz_axis": "along b (towards a neighbouring In)", "isotope": "115In", "quadrupole_coupling_size_MHz": 369, "highest_NQR_line_MHz": 60.7}, "In2": {"Vzz_1e21_V_per_m2": -10.0, "asymmetry": 0.94, "Vzz_axis": "at 24° to its shortest bond (to Ag)", "isotope": "115In", "quadrupole_coupling_size_MHz": 187, "highest_NQR_line_MHz": 28.8}}}, "ground_state": {"method": "r²SCAN", "program": "dft", "energy_above_hull_meV_per_atom": 55, "magnetic_order": "none"}, "notes_on_the_results": {"notes": ["In 10²¹ V/m², Vzz comes out as −0.6 (asymmetry 0.54) at Ag1. That isn't given as a value, since it changes much with the k-points.", "By Löwdin's projections, In1's p orbital along the axis of Vzz holds 0.89 electrons, and the two across it 0.67 each on average; In2's p orbital along the axis of Vzz holds 0.82 electrons, and the two across it 0.68 each on average. These counts move charge from anions to cations, so they compare only between sites with like neighbours, and to about 0.03 electron. In our tests such counts followed large changes of a gradient, but not always those of about 10%.", "At La and Ag2, a coarser mesh of k-points may change the gradient by up to a quarter, or by 0.04 × 10²¹ V/m² where it is small.", "Where the asymmetry is near 1, Vzz's sign and axis say little."]}, "run_times": {"this_property": ["r²SCAN single point with electric field gradients (12 atoms, 768 k-points): 21 s on 16 vCPUs (AMD EPYC).", "r²SCAN single point with electric field gradients (12 atoms, 288 k-points): 54 s on 4 vCPUs (Intel Xeon).", "r²SCAN single point (12 atoms, 288 k-points): 1.7 min on 4 vCPUs (Intel Xeon).", "Together these used 16 vCPU-minutes."]}}